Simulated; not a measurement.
{"step": "NH3* → NH2* + H*", "covered_by": "NH*, 6 in the cell, or 6.0 a nm²", "face": "Rh(111)", "about": "Part of a network of reactions for the thermal atomic layer deposition of Rh on itself. The slab was cut from the crystal at rev-vdW-DF2's lattice (a = 3.811 Å), and is 6.6 Å thick, with its lowest 50% of atoms held. In rev-vdW-DF2's tests of this slab with Cl, CO and an adatom, a finer k-mesh than the energies' moved an energy of adsorption by up to 0.01 eV (0.6%), a wider cell (where the site was the same) by 0.04 eV (2.1%), and more held layers by 0.06 eV (3.0%), where the percentages are of those energies' mean size. The clean slab has no moment in rev-vdW-DF2, but r²SCAN+rVV10 has a magnetic state that is 3 meV an atom lower, which isn't used.", "method": "Plane-wave PAW DFT in our DFT code. rev-vdW-DF2 made the structures and vibrations, from starts that learned potentials proposed, and r²SCAN+rVV10, optB88-vdW and RPBE are single points on those structures. optB88-vdW is close kin to rev-vdW-DF2, so their agreement shows little. RPBE has no dispersion, so it binds large fragments too weakly, to the slab and to each other. A star marks what is adsorbed. Energies are electronic, with no zero-point energy unless they say so. PET-MAD ran with D3 dispersion. The slab is Rh64, with its lowest 32 atoms held, in a cell of 1.01 nm² by 22.5 Å, with a dipole correction. Its k-mesh is 2×2 shifted for structures and 3×3 shifted for energies, which are extrapolated from a Gaussian smearing of 0.2 eV. Each energy had a search for lower electronic states. rev-vdW-DF2's also tested for a magnet, and the other methods have spin only where it found one. In a bond or a structure the slab's atoms are marked (s) and the layer's (l), and z is from the slab's highest atom under the layer alone. Atoms count as bonded within 1.22 times the sum of their covalent radii plus 0.1 Å, and hollows of different stacking aren't told apart. Wavenumbers are with the slab held still, so by the reduced mass the stretch of a bond to one of its atoms is too low, by up to about half where that atom is much the lighter. The layer is held still too, so the stretch of a heavy atom's bond to one of its light atoms can be several times too low. The layer's copies are spectators, and whatever the equation names is added to them. Every structure has that same count, which stay whole on the slab but are arranged anew, and its energy is taken against the layer alone, as its own search arranged it, which needn't be the lowest way. What is added can squeeze the spectators into the rest of a small cell, which can cost more than on a wide face at this coverage. Only a metal atom that is added, bare or in a complex, may bond to spectators, and not if one of its ligands is their like. Any other bond to one counts as another species, and so as another step. Whether such a layer would form, or last at a process's temperature, isn't tested here. Each reactant and product is at its lowest found, in a cell of its own with the whole layer.", "the_layer_alone_in_rev-vdW-DF2": {"copies_by_their_bonds": {"N to 3 Rh": 6}}, "search": "The learned potential PET-MAD began 18 scans and 40 guesses with the bonds half made, tried tops in 112 further arrangements of the spectators, and refined the lowest. DFT tried 3 of its lowest paths, and a lower one may exist. Moves between sites, of the spectators too, are taken to be faster than the step.", "known_errors": ["Against 15 barriers of small molecules on Ru, Rh, Ir and NiAl, derived from measurements (three are those of functionals that match molecular beams, one of them RPBE), the mean absolute error was 0.41 eV (46% of the mean size) in rev-vdW-DF2, 0.50 (55%) in r²SCAN+rVV10, 0.35 (39%) in optB88-vdW and 0.16 (18%) in RPBE. On average rev-vdW-DF2 put the 7 from the gas 0.56 eV (77%) too low, the 5 splittings on the surface 0.29 eV (31%) too low and the 3 recombinations 0.28 eV (22%) too high. In rev-vdW-DF2, 29 differences between them of over 0.2 eV (0.87 on average) were 58% off, and 86% had the right sign. So rev-vdW-DF2 missed our pass mark (0.2 eV and 25%, with differences under 50% off and 85% right in sign). RPBE met it. Trends between faces are barely tested. No measured case had a halogen, a precursor or a large ligand, or was on Mo or a silicide.", "That check is of clean faces. Among spectators only two values were checked, water's binding among O on Ru and CO's barrier to burning among O on Rh (with 0.44 of a layer, against the measured 0.5), and the mean absolute error was 0.18 eV (20% of the mean size) in rev-vdW-DF2, 0.33 (37%) in r²SCAN+rVV10, 0.18 (21%) in optB88-vdW and 0.27 (30%) in RPBE. These are too few for a pass.", "A lower arrangement may exist. A fragment that is no step's reactant has seldom had such a start.", "Of 161 random states and tops on covered faces, a search twice as long from another seed found one lower by over 0.1 eV for 29 (18%), by 1.12 eV at most, and only a higher one for 25. It found one for 1 of the 2 that had none.", "In 14 random cases with no spin in the narrower cells, VASP's r²SCAN+rVV10 gave the saddles' heights over their two ends within 0.008 eV of this program's on average (1.0% of their mean size), and 0.04 eV at worst."], "outcome": "The top is a saddle that was converged on DFT's forces, with a negative curvature along its mode. DFT relaxations from its two sides gave the structures before and after it. Those could stop at 0.05 eV/Å, so either may be a shelf and no true minimum.", "top_above_the_reactants_eV": {"covered": {"rev-vdW-DF2": 1.22, "r²SCAN+rVV10": 1.29, "optB88-vdW": 1.26, "RPBE": 1.29, "range": "0.07 eV, 6% of their mean size (0.07 eV without RPBE)"}, "clean": {"rev-vdW-DF2": 1.37, "r²SCAN+rVV10": 1.38, "optB88-vdW": 1.42, "RPBE": 1.52}}, "top_above_the_free_molecule_eV": {"covered": {"rev-vdW-DF2": 0.53, "r²SCAN+rVV10": 0.44, "optB88-vdW": 0.56, "RPBE": 1.24, "range": "0.80 eV, 116% of their mean size (0.12 eV without RPBE)", "signs": "agree"}, "clean": {"rev-vdW-DF2": 0.23, "r²SCAN+rVV10": 0.12, "optB88-vdW": 0.29, "RPBE": 0.93}}, "top_above_the_products_eV": {"covered": {"rev-vdW-DF2": 0.97, "r²SCAN+rVV10": 1.11, "optB88-vdW": 0.93, "RPBE": 0.91, "range": "0.20 eV, 20% of their mean size (0.18 eV without RPBE)"}, "clean": {"rev-vdW-DF2": 1.23, "r²SCAN+rVV10": 1.33, "optB88-vdW": 1.24, "RPBE": 1.22}}, "reaction_energy_eV": {"covered": {"rev-vdW-DF2": 0.25, "r²SCAN+rVV10": 0.18, "optB88-vdW": 0.33, "RPBE": 0.38, "range": "0.20 eV, 70% of their mean size (0.15 eV without RPBE)", "signs": "agree"}, "clean": {"rev-vdW-DF2": 0.13, "r²SCAN+rVV10": 0.05, "optB88-vdW": 0.19, "RPBE": 0.29}}, "rise_of_the_top_from_the_clean_face_eV": {"rev-vdW-DF2": 0.3, "r²SCAN+rVV10": 0.32, "optB88-vdW": 0.27, "RPBE": 0.31, "range": "0.05 eV, 17% of their mean size (0.05 eV without RPBE)", "signs": "agree"}, "rates": {"about": "By transition-state theory, at kT/h over the highest in free energy of the top and the two sides, with no tunnelling, diffusion or count of equivalent paths. Where two fragments meet, a constant is per site, and is to be multiplied by both coverages. The adsorbate's atoms vibrate harmonically on a rigid slab, with imaginary modes and those under 50 cm⁻¹ raised to that, which understates the entropy of what is loosely bound. They leave out the layer's own vibrations and the entropy of its arrangements.", "°C": [200, 300, 400], "forward": {"rev-vdW-DF2_zero_point_change_to_the_top_eV": -0.23, "rev-vdW-DF2_prefactor_over_the_top_at_300_°C_per_s": "3.1e+12", "log10_rate_constant_per_s": {"rev-vdW-DF2": [1.9, 3.8, 5.1], "r²SCAN+rVV10": [1.2, 3.2, 4.7], "optB88-vdW": [1.5, 3.5, 4.9], "RPBE": [1.2, 3.2, 4.6], "range": [0.7, 0.6, 0.5], "range_without_RPBE": [0.7, 0.6, 0.4]}}, "backward": {"rev-vdW-DF2_zero_point_change_to_the_top_eV": -0.08, "rev-vdW-DF2_prefactor_over_the_top_at_300_°C_per_s": "3.3e+13", "log10_rate_constant_per_s": {"rev-vdW-DF2": [3.9, 5.7, 6.9], "r²SCAN+rVV10": [2.5, 4.5, 5.9], "optB88-vdW": [4.4, 6.1, 7.3], "RPBE": [4.6, 6.2, 7.4], "range": [2.1, 1.7, 1.5], "range_without_RPBE": [1.9, 1.6, 1.4]}}, "from_the_gas": {"about": "Of an ideal gas that is trapped at every collision, and then either leaves or takes this step, on 15 sites a nm². It assumes a free way to where the path begins, which may be a ready hole in the layer, so the real chance may be orders of magnitude lower.", "collisions_per_site_and_s_at_10_Pa": [20000.0, 18000.0, 16000.0], "log10_chance_per_collision_if_the_way_in_is_free": {"rev-vdW-DF2": [-7.3, -6.4, -5.8], "r²SCAN+rVV10": [-6.3, -5.6, -5.1], "optB88-vdW": [-7.6, -6.7, -6.0], "RPBE": [-14.8, -12.6, -11.1], "range": [8.5, 7.0, 6.0], "range_without_RPBE": [1.3, 1.1, 0.9]}}}, "in_rev-vdW-DF2": {"apart": {"NH3*": "N to 1 Rh", "H*": "H to 3 Rh", "NH2*": "N to 2 Rh"}, "along_the_path": {"before": {"eV_against_the_top_on_the_structures_mesh": -1.24, "parting_N1–H4_Å": 1.02, "bonded": "N to 1 Rh"}, "top": {"eV_against_the_top_on_the_structures_mesh": 0.0, "parting_N1–H4_Å": 1.74, "bonded": "N to 1 Rh; H to 1 Rh"}, "after": {"eV_against_the_top_on_the_structures_mesh": -0.48, "parting_N1–H4_Å": 3.23, "bonded": "N to 1 Rh; H to 3 Rh"}}, "at_the_top": {"bonds_to_the_slab_Å": {"N1–Rh(s)": [2.05], "H4–Rh(s)": [1.65]}, "own_bonds_Å": {"N1–H2": 1.02, "N1–H3": 1.03}, "bader_charge_e": -0.22, "bader_charges_e": {"N1": -0.97, "H2": 0.33, "H3": 0.32, "H4": 0.1}, "work_function_eV": {"the_layer_alone": 3.56, "with_it": 3.53}, "wavenumbers_cm-1": "460i 146 182 364 414 511 553 725 1337 1435 3313 3439", "to_the_nearest_spectators_Å": ["H4–N(l) 2.59", "H3–N(l) 2.73", "N1–N(l) 3.28"], "structure_Å": "N1 0.00 0.00 1.92; H2 -0.82 0.47 2.31; H3 0.10 -0.93 2.34; H4 1.16 1.13 1.27; Rh(s) -0.10 -0.12 -0.13; Rh(s) 1.26 2.11 -0.05; N(l) 1.24 3.72 1.12; N(l) -0.10 -3.39 1.16; N(l) 2.68 -1.71 1.10"}}, "run_times": ["a search for a fragment's layers with the learned potential PET-MAD (104 atoms): 1,187 s on 16 vCPUs (AMD EPYC).", "anneals by molecular dynamics, and relaxations with a learned potential, and not DFT (76 atoms): 93 s on one shared H100.", "relaxations with a learned potential, and not DFT (76 atoms): 1 s on one shared H100.", "rev-vdW-DF2 relaxation of a slab in our DFT code, 4 runs (76 atoms): 37 to 45 s each on 16 vCPUs (AMD EPYC).", "rev-vdW-DF2 single point on a slab in our DFT code, with a search for lower electronic states, 3 runs (76 to 80 atoms): 19 to 217 s each on 16 vCPUs (AMD EPYC).", "a search for a fragment's poses with the learned potential PET-MAD (68 atoms): 59 s on 16 vCPUs (AMD EPYC).", "a search for a step's saddles with the learned potential PET-MAD, 2 runs (68 to 80 atoms): 555 to 921 s each on 16 vCPUs (AMD EPYC).", "a search for a fragment's poses among spectators with the learned potential PET-MAD (80 atoms): 129 s on 16 vCPUs (AMD EPYC).", "rev-vdW-DF2 search for a saddle and its ends in our DFT code, with the learned potential PET-MAD choosing the steps (80 atoms): 603 s on 16 vCPUs (AMD EPYC).", "r²SCAN+rVV10 single point on a slab in our DFT code, with a search for lower electronic states, 2 runs (76 to 80 atoms): 115 to 148 s each on 16 vCPUs (AMD EPYC).", "optB88-vdW single point on a slab in our DFT code, with a search for lower electronic states, 2 runs (76 to 80 atoms): 39 to 41 s each on 16 vCPUs (AMD EPYC).", "RPBE single point on a slab in our DFT code, with a search for lower electronic states, 2 runs (76 to 80 atoms): 29 to 42 s each on 16 vCPUs (AMD EPYC).", "rev-vdW-DF2 force constants of an adsorbate by finite differences in our DFT code (80 atoms): 252 s on 16 vCPUs (AMD EPYC)."]}